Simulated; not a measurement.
{"subject": "A step of wet etching: the Si–O bond of Si(C(CH₃)₃)(CH₃)₂–OSiH₃, attacked in water by water, with 3 further water molecules", "context": "The cluster is a free molecule that stands for one site of a silylated oxide or low-k film, with no lattice to hold it. The etchant is met in rinses and every aqueous bath. Clusters and etchants are crossed systematically, so this needn't be a workable etch, and one step's rate isn't a film's etch rate.", "cluster_smiles": "CC(C)(C)[Si:1](C)(C)[O:2][SiH3]", "etchant_smiles": "[OH2:3]", "numbered_atoms": "1 is the centre, 2 leaves it, and 3 or an atom like it attacks. Protons on N, O, S and halogens are free to move, so the names are of the starting forms.", "total_charge": 0, "method": {"search": "A learned potential (OrbMol-v2), with a correction for the solvent that we fitted to DFT, searched at random for the complexes, intermediates and saddles, with protons passing directly or by way of the other molecules. It kept only paths on which the named etchant breaks the named bond, though a water may bind the centre too, and which leave the cluster's other bonds whole. So an attack by another of the molecules, on another bond or on a capping group may be faster. Most of that search ran on a quicker network that we taught to copy the potential, which then refined the lowest. All structures are closed shells, so no path by way of radicals, or of the solid's own electrons and holes, was searched.", "structures_and_vibrations": "B3LYP-D4 in PySCF, in a C-PCM continuum of water with SMD's radii (but at least 2 Å for metals), then converged the lowest candidates, followed each saddle downhill to both its ends by relaxations in short steps, and gave the vibrations, by differences of its forces. Its basis is def2-SVP on H to F, and def2-TZVP on heavier atoms without the main groups' f functions, with diffuse functions on N, chalcogens and halogens. Every structure, vibration and energy here is from DFT or beyond. ", "energies": "Final energies are single points by PySCF, in the def2-TZVPD basis with density fitting, in SMD's continuum of water at 25 °C, with SMD18's radii for Br and I and at least 2 Å for each metal. Elements past Kr have def2's scalar-relativistic core potentials, and there is no other relativity, no spin–orbit coupling and no counterpoise correction. The second continuum is C-PCM, with 1.2 times the van der Waals radii (1.32 Å for H, and at least 2.4 Å for metals) and no surface tensions. The values in a vacuum are on the same structures. There most ions with two or more negative charges don't bind their last electrons, which only the basis holds in. CCSD(T) is a composite estimate of its basis limit in a vacuum, with ωB97M-V's solvation energy added: Hartree–Fock in quadruple zeta, MP2's correlation extrapolated from triple and quadruple zeta (both by PySCF), and Psi4's DLPNO-CCSD(T) less its local MP2 in triple zeta, with its normal cut-offs, but for a tight one on pairs and looser ones on triples. The bases are jun-cc-pV(n+d)Z for H, B to F and Al to Cl, cc-pwCVnZ for the d block, and aug-cc-pwCVnZ less its highest diffuse shell for the heavier p block, with core potentials from Cu on. The d block's outer cores and the heavier p block's d shells are correlated, and other cores are frozen. On 14 small reactions of ours, the local approximation was 0.014 eV (0.6% of their mean size) from canonical CCSD(T) on average, and at most 0.04 eV (3%), and bound every complex a little too weakly.", "charges_and_bond_orders": "Charges, Wiberg's bond orders (both in intrinsic atomic orbitals) and frontier levels are ωB97M-V's in SMD. Atoms are numbered by their lines in that point's own structure, and angles are in degrees.", "free_energies": "A free energy adds to each method's energy the zero-point and thermal terms of a rigid rotor and harmonic oscillator, with Grimme's free-rotor entropy for soft modes, at 1 mol/L. Each state is the lowest arrangement that was found for it, with no symmetry number or entropy of conformers, so values are for one bond. Changes of conformer and of hydrogen bonds, the moves of protons away from an intermediate's centre or within the reactants' and products' complexes, and a metal's uptake of water are all taken to be fast.", "barriers_and_rates": "The barrier is the largest rise in free energy along the path, from the separate reactants, their complex, or any intermediate that is reached before that rise's top. B3LYP-D4, with estimated thermal terms, judges which minima off the path are so reached. But where such a minimum seemed deep enough to raise the barrier, and its way in lay within about 30 kJ/mol of that top, ωB97M-V at 25 °C settles it for all methods. Every method's barrier is along the path that is lowest by ωB97M-V, which needn't be its own lowest. Rates are Eyring's, with no tunnelling or recrossing. The continuum is that of pure water at 25 °C at every temperature, which is a rough stand-in for a hot or concentrated bath, and its own entropy is counted in the energy. Bringing molecules together costs a gas's entropy here, so a barrier from the separate reactants probably grows too fast with temperature, by roughly 15 kJ/mol in 100 K, and these rates give no reliable activation energy."}, "known_errors": "These calculations missed their check against measurements, in every method. On 31 measured rates of molecules in water, ωB97M-V's barriers are 13 kJ/mol (17%) off on average, which is over a hundredfold in rate. It orders 49 of 53 clearly different pairs of molecules' rates rightly, but its differences are about as far off as the measured ones are large. Against 19 etch rates of Si, Ge and their compounds, each taken as one site's barrier, it's 27 kJ/mol (30%) off, and orders only 16 of 21 clear pairs rightly, so it doesn't predict selectivities. Its 22 activation energies are 30 kJ/mol (51%) too low on average. No molecule tested an oxidation, fluoride's attack on Si, or any bond of Si or Ge but Si–O, and nothing tested HfO₂, ZrO₂, a low-k film or any III–V compound but AlN. For Si–O bonds, ωB97M-V's barriers are 13 kJ/mol (19%) too high on average for four methylsiloxanes with H₃O⁺ and OH⁻, but 30 (30%) too low against six etch rates of silica. In our own tests, three new searches in place of the one, with an earlier and less thorough way of following them up, moved 102 barriers by 4 kJ/mol (6%) on average, 13 of them by over 10, and by at most 26. Converging and vibrating the structures again in a triple-zeta basis on every atom moved 21 smaller cases' barriers by 1.2 kJ/mol (1.4%) on average, and by at most 4. The forces leave out the grid's response. Adding it, on a finer grid, moved 34 structures' free energies by 0.3 kJ/mol on average (0.4% of a typical barrier), and by at most 3.", "separate_reactants": {"about": "The zero of every level is the cluster alone at 1 mol/L, and the etchant together with its waters at 13.8 mol/L, which is pure water's 55.3 shared among such clusters, each in the continuum.", "cluster": {"centre": "Si5", "centre's_charge": 1.55, "centre's_neighbours": [{"atoms": "Si5–O8", "group": "O(Si), which leaves", "length_ang": 1.67, "bond_order": 0.71, "charge": -1.0, "hydrogen_bonds_accepted": 0}, {"atoms": "Si5–C2", "group": "C(C)(C)(C)", "length_ang": 1.896, "bond_order": 0.76, "charge": -0.34, "angle_from_the_leaving_atom": 108}, {"atoms": "Si5–C6", "group": "CH₃", "length_ang": 1.864, "bond_order": 0.84, "charge": -0.9, "angle_from_the_leaving_atom": 106}, {"atoms": "Si5–C7", "group": "CH₃", "length_ang": 1.866, "bond_order": 0.83, "charge": -0.91, "angle_from_the_leaving_atom": 108}], "highest_filled_eV": -9.351, "lowest_empty_eV": 0.947}, "etchant_with_its_waters": {"molecules": "4 H₂O", "highest_filled_eV": -11.552}}, "mechanism": "direct: no adduct of the new group was found to lie on the path", "lowest_path_found": [{"point": "the reactants' complex", "molecules": "Si₂C₆H₁₈O + 4 H₂O", "free_energy_at_25_C_kJ_per_mol": {"ωB97M-V": 18.2, "PBE0-D3(BJ)": 16.6, "r²SCAN-D4": 16.4, "LC-ωPBE-D3(BJ)": 18.5, "ωB97M-V in C-PCM": 26.1}, "energy_without_thermal_terms_by_ωB97M-V_kJ_per_mol": -28.1, "centre": "Si5", "centre's_charge": 1.54, "centre's_neighbours": [{"atoms": "Si5–O8", "group": "O(Si), which leaves", "length_ang": 1.683, "bond_order": 0.69, "charge": -0.99, "hydrogen_bonds_accepted": 1}, {"atoms": "Si5–C2", "group": "C(C)(C)(C)", "length_ang": 1.894, "bond_order": 0.77, "charge": -0.34, "angle_from_the_leaving_atom": 108}, {"atoms": "Si5–C6", "group": "CH₃", "length_ang": 1.865, "bond_order": 0.84, "charge": -0.9, "angle_from_the_leaving_atom": 108}, {"atoms": "Si5–C7", "group": "CH₃", "length_ang": 1.862, "bond_order": 0.85, "charge": -0.89, "angle_from_the_leaving_atom": 106}], "imaginary_modes_counted_as_real_per_cm": ["22i"]}, {"point": "saddle 1", "what": "Between the two ends of its descents, Si5–O10 forms, Si5–O8 breaks, H32 moves from O10 to O12, H34 moves from O11 to O13, H37 moves from O12 to O11 and H39 moves from O13 to O8.", "unstable_mode_per_cm": "99i", "that_mode_mostly_changes": ["Si5–O8"], "free_energy_at_25_C_kJ_per_mol": {"ωB97M-V": 159.5, "PBE0-D3(BJ)": 159.4, "r²SCAN-D4": 151.2, "LC-ωPBE-D3(BJ)": 164.1, "ωB97M-V in C-PCM": 172.8}, "energy_without_thermal_terms_by_ωB97M-V_kJ_per_mol": 107.7, "centre": "Si5", "centre's_charge": 1.49, "centre's_neighbours": [{"atoms": "Si5–O8", "group": "O(Si), which leaves", "length_ang": 2.771, "bond_order": 0.1, "charge": -1.09, "hydrogen_bonds_accepted": 1}, {"atoms": "Si5–C2", "group": "C(C)(C)(C)", "length_ang": 1.899, "bond_order": 0.81, "charge": -0.31, "angle_from_the_leaving_atom": 101}, {"atoms": "Si5–C6", "group": "CH₃", "length_ang": 1.861, "bond_order": 0.88, "charge": -0.87, "angle_from_the_leaving_atom": 76}, {"atoms": "Si5–C7", "group": "CH₃", "length_ang": 1.861, "bond_order": 0.89, "charge": -0.87, "angle_from_the_leaving_atom": 75}, {"atoms": "Si5–O10", "group": "OH₂", "length_ang": 1.846, "bond_order": 0.49, "charge": -0.7, "hydrogen_bonds_accepted": 0, "angle_from_the_leaving_atom": 159}], "other_changing_bonds": [{"atoms": "O8–H39", "length_ang": 1.544, "bond_order": 0.19}, {"atoms": "O10–H32", "length_ang": 1.063, "bond_order": 0.58}, {"atoms": "O12–H32", "length_ang": 1.431, "bond_order": 0.24}, {"atoms": "O13–H39", "length_ang": 1.029, "bond_order": 0.66}]}, {"point": "the products' complex", "molecules": "SiC₆H₁₆O + SiH₄O + 3 H₂O", "free_energy_at_25_C_kJ_per_mol": {"ωB97M-V": 28.3, "PBE0-D3(BJ)": 23.6, "r²SCAN-D4": 22.9, "LC-ωPBE-D3(BJ)": 28.3, "ωB97M-V in C-PCM": 30.8}, "energy_without_thermal_terms_by_ωB97M-V_kJ_per_mol": -17.3, "centre": "Si5", "centre's_charge": 1.54, "centre's_neighbours": [{"atoms": "Si5–O8", "group": "OH(Si), which leaves", "length_ang": 3.843, "bond_order": 0, "charge": -0.91, "hydrogen_bonds_accepted": 1}, {"atoms": "Si5–C2", "group": "C(C)(C)(C)", "length_ang": 1.899, "bond_order": 0.75, "charge": -0.34}, {"atoms": "Si5–C6", "group": "CH₃", "length_ang": 1.867, "bond_order": 0.84, "charge": -0.9}, {"atoms": "Si5–C7", "group": "CH₃", "length_ang": 1.864, "bond_order": 0.85, "charge": -0.89}, {"atoms": "Si5–O13", "group": "OH", "length_ang": 1.683, "bond_order": 0.72, "charge": -0.87, "hydrogen_bonds_accepted": 1}]}], "barrier": {"at_25_C_kJ_per_mol": {"ωB97M-V": 159.5, "PBE0-D3(BJ)": 159.4, "r²SCAN-D4": 151.2, "LC-ωPBE-D3(BJ)": 164.1, "ωB97M-V in C-PCM": 172.8}, "range_over_the_methods_kJ_per_mol": 21.6, "that_range_as_percent_of_ωB97M-V's_barrier": 14, "by_ωB97M-V_it_runs": "from the separate reactants to saddle 1", "its_parts_by_ωB97M-V_kJ_per_mol": {"energy_in_a_vacuum": 159.6, "the_continuum": -51.9, "zero_point_energy": 4.2, "thermal_enthalpy": -2.7, "minus_T_times_entropy": 50.3}, "the_same_rise_by_the_structures'_B3LYP-D4_kJ_per_mol": 165.6}, "rates": [{"celsius": 25, "barrier_by_ωB97M-V_kJ_per_mol": 159.5, "log10_of_the_rate_per_second_in_pure_water": {"ωB97M-V": -15.2, "PBE0-D3(BJ)": -15.1, "r²SCAN-D4": -13.7, "LC-ωPBE-D3(BJ)": -16.0, "ωB97M-V in C-PCM": -17.5}}, {"celsius": 80, "barrier_by_ωB97M-V_kJ_per_mol": 169.2, "log10_of_the_rate_per_second_in_pure_water": {"ωB97M-V": -12.2, "PBE0-D3(BJ)": -12.1, "r²SCAN-D4": -10.9, "LC-ωPBE-D3(BJ)": -12.8, "ωB97M-V in C-PCM": -14.1}}, {"celsius": 160, "barrier_by_ωB97M-V_kJ_per_mol": 183.3, "log10_of_the_rate_per_second_in_pure_water": {"ωB97M-V": -9.2, "PBE0-D3(BJ)": -9.1, "r²SCAN-D4": -8.1, "LC-ωPBE-D3(BJ)": -9.7, "ωB97M-V in C-PCM": -10.7}}], "net_reaction": {"about": "That bond's reaction with the neutral reagent, between separate molecules in the continuum with no explicit water, each at 1 mol/L but for water, which is pure. Against eight measured equilibria, ωB97M-V's net reactions are 28 kJ/mol (109%) too favourable for the four in which HF replaces a borate's OH, and 6 (47%) off on average for the rest.", "smiles": "CC(C)(C)[Si](C)(C)O[SiH3] + O >> CC(C)(C)[Si](C)(C)O + O[SiH3]", "free_energy_at_25_C_kJ_per_mol": {"ωB97M-V": 8.1, "PBE0-D3(BJ)": 9.0, "r²SCAN-D4": 7.3, "LC-ωPBE-D3(BJ)": 11.3, "CCSD(T)": 9.4, "ωB97M-V in C-PCM": 8.9}, "energy_without_thermal_terms_by_ωB97M-V_kJ_per_mol": 23.8}, "other_saddles_or_held_points": {"about": "These are the structures' own B3LYP-D4 energies, with no thermal terms, above the reactants' complex. None is on the paths above.", "list": [{"between": ["the reactants' complex", "an adduct"], "is_a_saddle": true, "energy_kJ_per_mol": 147.2, "changing_bonds_ang": ["Si–O 2.02"]}, {"between": ["the products' complex", "an adduct"], "is_a_saddle": true, "energy_kJ_per_mol": 150.0, "changing_bonds_ang": ["Si–O 2.27", "O–H 1.42", "O–H 1.06"]}]}, "starts_in_the_search": 9794, "series": ["Si(CH₃)₂R–OSiH₃, in which what changes is the group R on the centre", "Si(C(CH₃)₃)(CH₃)₂–OSiH₃ with each etchant"], "structures_ang": {"the separate cluster": ["C 1.562 0.671 -1.296", "C 0.723 -0.469 -0.688", "C 1.554 -1.193 0.389", "C 0.338 -1.471 -1.793", "Si -0.854 0.246 0.084", "C -1.933 1.071 -1.192", "C -1.810 -1.057 1.018", "O -0.410 1.438 1.165", "Si 0.315 1.786 2.587", "H 1.009 1.217 -2.077", "H 1.873 1.401 -0.532", "H 2.480 0.265 -1.761", "H 1.006 -2.042 0.830", "H 2.486 -1.592 -0.051", "H 1.847 -0.519 1.211", "H -0.228 -0.988 -2.606", "H -0.276 -2.300 -1.402", "H 1.246 -1.915 -2.241", "H -2.323 0.333 -1.911", "H -1.379 1.838 -1.755", "H -2.795 1.558 -0.705", "H -2.095 -1.886 0.350", "H -1.218 -1.476 1.847", "H -2.733 -0.627 1.439", "H -0.334 2.983 3.178", "H 0.195 0.650 3.537", "H 1.756 2.078 2.376"], "the reactants' complex": ["C -0.712 1.381 2.611", "C -0.233 0.294 1.629", "C 0.247 -0.936 2.422", "C -1.397 -0.119 0.709", "Si 1.191 0.984 0.588", "C 2.650 1.467 1.643", "C 0.652 2.409 -0.484", "O 1.688 -0.231 -0.466", "Si 2.598 -1.603 -0.474", "O 0.193 -0.359 -2.905", "O -1.005 -2.788 -2.328", "O -3.403 -1.486 -1.965", "O -2.249 0.875 -2.772", "H 0.088 1.689 3.305", "H -1.551 1.001 3.221", "H -1.068 2.282 2.086", "H 1.090 -0.697 3.090", "H 0.562 -1.758 1.758", "H -0.574 -1.328 3.050", "H -2.224 -0.544 1.305", "H -1.801 0.739 0.148", "H -1.089 -0.882 -0.023", "H 3.490 1.797 1.008", "H 3.001 0.632 2.269", "H 2.382 2.302 2.310", "H 0.328 3.257 0.140", "H 1.489 2.751 -1.115", "H -0.184 2.132 -1.143", "H 3.466 -1.589 -1.676", "H 3.438 -1.679 0.745", "H 1.710 -2.790 -0.532", "H 0.713 -0.173 -2.098", "H -0.177 -1.260 -2.742", "H -0.668 -3.052 -1.458", "H -1.903 -2.411 -2.153", "H -4.087 -1.733 -2.606", "H -3.078 -0.599 -2.261", "H -1.323 0.521 -2.806", "H -2.247 1.502 -2.032"], "saddle 1": ["C -1.753 1.860 -1.784", "C -1.422 1.517 -0.317", "C -2.645 0.834 0.321", "C -1.127 2.819 0.460", "Si 0.114 0.402 -0.273", "C 0.937 0.269 1.391", "C 0.202 -0.863 -1.634", "O -0.962 -1.911 0.808", "Si -1.837 -2.124 2.130", "O 1.344 1.533 -1.059", "O 3.506 -1.938 -0.237", "O 3.423 0.308 -1.680", "O 1.249 -3.203 0.559", "H -2.624 2.538 -1.821", "H -2.008 0.960 -2.365", "H -0.916 2.365 -2.291", "H -2.479 0.609 1.385", "H -2.910 -0.103 -0.189", "H -3.516 1.511 0.259", "H -0.298 3.396 0.020", "H -0.883 2.620 1.516", "H -2.019 3.470 0.443", "H 0.208 0.053 2.181", "H 1.693 -0.528 1.392", "H 1.439 1.221 1.628", "H 0.420 -0.360 -2.589", "H 0.985 -1.609 -1.447", "H -0.757 -1.389 -1.728", "H -3.316 -2.168 1.881", "H -1.520 -3.410 2.842", "H -1.654 -1.057 3.170", "H 2.241 1.046 -1.353", "H 1.594 2.336 -0.568", "H 2.659 -2.359 0.078", "H 4.024 -1.780 0.567", "H 3.411 0.046 -2.614", "H 3.439 -0.547 -1.156", "H 1.388 -3.677 1.391", "H 0.371 -2.682 0.682"], "the products' complex": ["C 1.253 0.804 2.740", "C 0.609 0.663 1.346", "C 1.537 1.298 0.292", "C -0.747 1.395 1.331", "Si 0.348 -1.178 0.960", "C -0.616 -2.017 2.322", "C 1.965 -2.046 0.638", "O 0.197 -0.417 -2.803", "Si 1.680 -0.780 -3.437", "O -0.901 2.090 -2.589", "O -3.169 -0.867 -0.374", "O -3.420 1.511 -1.680", "O -0.529 -1.335 -0.468", "H 0.598 0.416 3.536", "H 2.216 0.270 2.806", "H 1.451 1.868 2.963", "H 1.656 2.379 0.488", "H 1.135 1.189 -0.727", "H 2.542 0.847 0.305", "H -1.458 0.963 2.055", "H -1.217 1.359 0.336", "H -0.610 2.459 1.595", "H -1.577 -1.510 2.506", "H -0.047 -2.018 3.265", "H -0.829 -3.065 2.052", "H 1.798 -3.121 0.461", "H 2.480 -1.629 -0.242", "H 2.642 -1.944 1.502", "H 1.706 -0.211 -4.805", "H 1.886 -2.250 -3.498", "H 2.777 -0.183 -2.634", "H -0.392 2.533 -1.893", "H -0.466 1.209 -2.689", "H -3.433 -0.735 0.550", "H -3.294 0.018 -0.806", "H -3.693 2.231 -1.091", "H -2.512 1.762 -1.989", "H -0.057 -0.792 -1.904", "H -1.510 -1.165 -0.419"]}, "run_times": ["search by a learned potential (OrbMol-v2) plus a model of solvation (39 atoms): 1,531 s on 32 vCPUs (AMD EPYC).", "convergence of saddles, with the descents to their ends, by B3LYP-D4 in C-PCM water, in PySCF, 3 runs (39 atoms): 1,117 to 1,402 s each on 16 vCPUs (AMD EPYC, Intel Xeon).", "relaxation of the lowest candidates by B3LYP-D4 in C-PCM water, in PySCF, 2 runs (39 atoms): 736 to 784 s each on 16 vCPUs (AMD EPYC).", "vibrations by B3LYP-D4 in C-PCM water, in PySCF, 3 runs (39 atoms): 1,053 to 2,579 s each on 32 vCPUs (AMD EPYC).", "def2-TZVPD single points in PySCF, in four functionals in SMD water, and in ωB97M-V also in C-PCM and a vacuum, 5 runs (39 atoms): 831 to 1,182 s each on 8 vCPUs (AMD EPYC, Intel Xeon).", "search by a learned potential (OrbMol-v2) plus a model of solvation, 3 runs (12 to 27 atoms): 37 to 463 s each on 16 vCPUs (AMD EPYC, Intel Xeon).", "relaxation of the lowest candidates by B3LYP-D4 in C-PCM water, in PySCF, 2 runs (24 to 27 atoms): 75 to 249 s each on 8 vCPUs (AMD EPYC).", "vibrations by B3LYP-D4 in C-PCM water, in PySCF, 2 runs (24 to 27 atoms): 417 to 743 s each on 16 vCPUs (AMD EPYC).", "relaxation of the lowest candidates by B3LYP-D4 in C-PCM water, in PySCF, 3 runs (3 to 12 atoms): 17 to 133 s each on 4 vCPUs (AMD EPYC).", "vibrations by B3LYP-D4 in C-PCM water, in PySCF, 3 runs (3 to 12 atoms): 7 to 235 s each on 4 vCPUs (AMD EPYC, Intel Xeon).", "search by a learned potential (OrbMol-v2) plus a model of solvation, 2 runs (3 to 6 atoms): 10 to 18 s each on 4 vCPUs (AMD EPYC).", "def2-TZVPD single points in PySCF, in four functionals in SMD water, and in ωB97M-V also in C-PCM and a vacuum, 5 runs (3 to 27 atoms): 18 to 646 s each on 4 vCPUs (AMD EPYC)."]}